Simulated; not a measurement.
{"formula": "AgCu2PS4", "space_group": "I-42m", "property": "point defect", "of": {"defect": "Zn on Cu's site"}, "method": {"name": "HSE06 supercell at one k-point, with the atoms held where r²SCAN left them after a search in PBEsol, and corrected for its size", "program": "VASP 6.6.1, with our DFT code for the band gap and the permittivities, and pydefect 0.10.1 for the correction"}, "notes": ["Charges from +1 to −1 were calculated, in a supercell of 48 atoms whose images lie 10.0 Å apart. There, at one mean-value k-point, away from Γ, VASP relaxed eleven defect structures with PBEsol, and then, with r²SCAN, the best at each charge that the defect held. A relaxation stops, often at its first step in the second functional, once it is predicted to gain under 4 meV more in the first or 8 meV in the second, and that gain is counted. One that runs out of steps may have up to 50 meV left. The size correction (after Kumagai and Oba) uses a static permittivity of 9.8 to 10.0 by axis.", "Only the nearest neighbours are listed, so longer bonds may be left out.", "The remaining notes are on the crystal's structure and ground state.", "r²SCAN puts Cu's and Ag's filled d levels too high, so such a compound's gap is typically 0.6 to 1.1 eV too narrow, and can close."], "caution": "Some of these results are doubtful; see the notes after them.", "structure": {"cell": {"a": 5.503, "c": 9.73}, "sites": [["Ag", "2a", 0, 0, 0], ["Cu", "4d", 0, 0.5, 0.25], ["P", "2b", 0, 0, 0.5], ["S", "8i", 0.2139, 0.2139, 0.3722]], "relaxed_in": "r²SCAN", "starting_structure": "a calculated one from the Alexandria database"}, "values": {"host_band_gap_eV": 2.53, "stable_charges": [1, -1], "transition_levels": [{"charges": "+1/-1", "above_valence_band_eV": 1.96, "below_conduction_band_eV": 0.57}]}, "ground_state": {"method": "r²SCAN", "program": "our DFT code", "energy_above_hull_meV_per_atom": 0, "magnetic_order": "none"}, "notes_on_the_results": {"notes": ["VASP then ran HSE06 on four of the defect's structures and on the perfect cell, with the atoms held. Those are the states that were stable in r²SCAN or might become so, and the hybrid hasn't tested any other charge. The valence-band top is the perfect cell's highest level, moved by r²SCAN's step from its k-point to the true top, and the gap of 2.5 eV is HSE06's by our DFT code.", "As the Fermi level rises through the gap, the defect's charge goes from +1 to −1. (+1/−1) lies 1.96 eV above the valence-band top and 0.57 eV below the conduction-band bottom. It takes more than one electron at once (negative U), and there the charge 0 lies 0.19 eV higher.", "Counting from the valence-band top, the study from r²SCAN's energies, in the same gap, has (+1/−1) at 1.95 eV.", "At a charge of +1, it has 4 S at 2.36 Å, where Cu had 4 S at 2.30 Å. At a charge of −1, it has 4 S at 2.21 to 2.42 Å, where Cu had 4 S at 2.30 Å, and lies 0.3 Å off the site, and one S atom has moved 0.8 Å off its site.", "HSE06 often makes so wide a gap too narrow, by a few tenths of an eV or, in the widest, by over 2 eV, so levels may lie further from one edge or both than is given, and one just inside the true gap may be missed.", "Another form of this crystal is 2 meV per atom lower, so this one may be unstable to a distortion that this supercell can't hold."], "on_the_method": {"known_error": "Twenty donors' levels were 0.13 eV from measured ones on average, but the eight deeper than 0.1 eV were 0.3 off and the worst 1.2."}}, "run_times": {"this_property": ["Our DFT code, r²SCAN single point (8 atoms, 75 k-points): 4 s on 4 vCPUs (AMD EPYC).", "Our DFT code, HSE06 single point with band energies (8 atoms, 75 k-points, bands at 3 k-points): 39 s on 16 vCPUs (AMD EPYC).", "Our DFT code, r²SCAN single point with band energies (8 atoms, 147 k-points, bands at 4 k-points): 10 s on 4 vCPUs (AMD EPYC).", "Our DFT code, r²SCAN DFPT Γ-point phonons, permittivity and Born charges with their ground state (8 atoms, 5×5×5 k-mesh, further k-points of its own for the field's response): 34 s on 16 vCPUs (AMD EPYC).", "pydefect, finite-size charge corrections, 15 runs: 1 to 3 s each on 4 vCPUs (AMD EPYC), summing to 32 s.", "Its runs, timed or not, include those on the perfect crystal, and the semilocal search for the defect's structures."]}}